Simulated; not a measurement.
{"formula": "Ti2MnFe", "space_group": "P4/mmm", "property": "magnetocrystalline anisotropy and orbital moments", "method": {"name": "r²SCAN with spin–orbit coupling, in the projected form, by second variation, summed by tetrahedra", "program": "dft", "known_error": "On 20 ferromagnetic metals in our tests, given their measured structures and orders, it had the measured easy direction for 16 and the anisotropy constant within a factor of two for 10, but another order can reverse its sign. r²SCAN has no unique form for spins that can tilt. On 60 random magnets with small cells, in the DFT code but with smearing, older PAW data and coarser k-meshes, the spin–orbit part in its multicollinear form, which we trust less, differed from the projected form's by a median of 21%, and had the other sign for 6. In the projected form, second variation came within 10% of self-consistent runs for 56 of the 58 of those that had both."}, "notes": ["The anisotropy field is 2K/M, the magnetic hardness is √(K/μ₀M²), and the bound on the energy product is for a coercivity as large as that field.", "The anisotropy is for 0 K, and includes the dipolar energy. We haven't tested the orbital moments against measurements.", "The remaining notes are on the crystal's structure and ground state.", "r²SCAN puts the magnetic metals Cr, Fe and Co too low in energy beside many of their compounds, so one that has been made can seem unstable, most of all where that element is among its competing phases.", "r²SCAN can give a metal moments that are too large, or that the real one lacks, and can choose the wrong order."], "structure": {"cell": {"a": 2.992, "c": 6.177}, "sites": [["Ti", "2g", 0, 0, 0.2608], ["Mn", "1c", 0.5, 0.5, 0], ["Fe", "1d", 0.5, 0.5, 0.5]], "relaxed_in": "r²SCAN", "starting_structure": "a calculated one from the Open Quantum Materials Database"}, "values": {"anisotropy_constant_MJ_per_m3": 0.26, "anisotropy_energy_meV_per_magnetic_atom": 0.045, "easy_axis": "c", "direction_is_clear_of_the_k_point_error": true, "anisotropy_field_T": 1.9, "magnetic_hardness_parameter": 1.66, "bound_on_the_energy_product_kJ_per_m3": 24, "spin_magnetisation_T": 0.34, "orbital_moments_μB": {"spins along c": {"Ti": -0.014, "Mn": 0.009, "Fe": 0.031}, "spins along a": {"Ti": -0.015, "Mn": 0.011, "Fe": 0.032}}}, "ground_state": {"method": "r²SCAN", "program": "dft", "energy_above_hull_meV_per_atom": 9, "magnetic_order": "ferrimagnetic"}, "notes_on_the_results": {"notes": ["Spin–orbit coupling is added to the collinear state by second variation. In r²SCAN the spin moments within atomic spheres are Ti −0.88, Mn 2.60, Fe 1.67 μB. The magnetic atoms are taken to be those of Mn and Fe.", "The easy axis is c. Spins at right angles to it, along a, cost 0.045 meV per magnetic atom more, so K = 0.258 MJ/m³, to within about 0.008 from the k-points and how they are summed.", "In meV per magnetic atom, the energy along a less that along c is made of +0.054 from spin–orbit coupling in second variation with smearing, +0.003 from removing the smearing and −0.012 from the dipolar fields between the atoms (without a sample's shape). Half the change in each element's spin–orbit energy is Ti +0.008, Mn +0.021, Fe +0.022. That splits what two elements cause together equally between them, and would add up to the first part if second order were exact.", "Orbital moments are means over a site's atoms, projected on orthogonalised (Löwdin) atomic orbitals, in second variation, and positive where parallel to the atom's spin.", "The dipolar part is summed over the spin density of the run without spin–orbit coupling. It leaves out each atom's field on itself, taking an atom to be all the points that lie nearest to it. With touching spheres as the atoms, it would be −0.013 meV per magnetic atom, in place of −0.012.", "In its projected form, r²SCAN sees the spin density only along the direction that is being tested, so a tilt of the spins away from that direction has no exchange field.", "The finest k-mesh has 8,112 points. The directions' energies are summed on it by tetrahedra, which have no smearing but converge more slowly with the k-mesh. The density, the spin and orbital moments and the elements' shares have a Gaussian smearing of 0.1 eV. The PAW data and the cutoff, of 561 eV, are the defaults of the DFT code."]}, "run_times": {"this_property": ["r²SCAN single point (4 atoms, 1,014 k-points, spin-polarised): 37 s on 4 vCPUs (Intel Xeon).", "NumPy and SciPy, dipolar sum over the spin density: 4 s on 4 vCPUs (Intel Xeon).", "r²SCAN single point with force-theorem magnetic anisotropy, continued from the converged state (4 atoms, 1,014 k-points, 8,112-point k-mesh for the non-self-consistent bands, spin-polarised): 4.3 min on 4 vCPUs (Intel Xeon).", "Together these used 20 vCPU-minutes."]}}